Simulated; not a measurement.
{"formula": "W3MoTe4Se4", "space_group": "P3m1", "property": "electric field gradients and quadrupole couplings", "method": {"name": "r²SCAN+rVV10", "program": "dft", "known_error": "In our tests on 74 crystals, 83 quadrupole couplings of various elements lay typically 10% from the measured ones, and within 25% four times in five, though small ones can be far off."}, "notes": ["The gradients are for atoms at rest. Vzz is the tensor's principal value of largest size. A coupling is the size of eQVzz/h, for the isotope's tabulated quadrupole moment Q (Stone, IAEA, INDC(NDS)-0833, 2021). A site's number counts its element's sites in the structure's order.", "Spin–orbit coupling is left out, which can move the gradients at and beside W and Te. In our tests it moved some heavy elements' by next to nothing, and Bi's in Bi₂Se₃ by over half.", "We haven't compared a gradient at W1, W2 and W3 with measurement, so the known error doesn't cover it.", "The remaining notes are on the crystal's structure and ground state.", "The ground state's two gaps alone don't show whether spin–orbit coupling has inverted the bands.", "With spin–orbit coupling a gap in r²SCAN+rVV10 is usually too narrow, unless the bands are inverted, so it needn't be nearer the real one than the gap without."], "caution": "The crystal's structure or ground state is in some doubt; see the notes after the results.", "structure": {"cell": {"a": 3.415, "c": 27.37}, "sites": [["W", "1a", 0, 0, 0], ["W", "1a", 0, 0, 0.4854], ["W", "1b", "1/3", "2/3", 0.7357], ["Mo", "1b", "1/3", "2/3", 0.2493], ["Te", "1a", 0, 0, 0.6681], ["Te", "1a", 0, 0, 0.8033], ["Te", "1b", "1/3", "2/3", 0.0676], ["Te", "1b", "1/3", "2/3", 0.9324], ["Se", "1a", 0, 0, 0.19], ["Se", "1a", 0, 0, 0.3086], ["Se", "1b", "1/3", "2/3", 0.426], ["Se", "1b", "1/3", "2/3", 0.5449]], "relaxed_in": "r²SCAN+rVV10", "starting_structure": "a calculated one from the Alexandria database"}, "values": {"sites": {"W1": {"Vzz_1e21_V_per_m2": -14.3, "asymmetry": 0.0}, "W2": {"Vzz_1e21_V_per_m2": -20.4, "asymmetry": 0.0}, "W3": {"Vzz_1e21_V_per_m2": -14.3, "asymmetry": 0.0}, "Mo": {"Vzz_1e21_V_per_m2": -8.59, "asymmetry": 0.0, "Vzz_axis": "along c", "isotope": "95Mo", "quadrupole_coupling_size_MHz": 4.57, "highest_NQR_line_MHz": 1.37}, "Te1": {"Vzz_1e21_V_per_m2": -15.4, "asymmetry": 0.0}, "Te2": {"Vzz_1e21_V_per_m2": -15.0, "asymmetry": 0.0}, "Te3": {"Vzz_1e21_V_per_m2": -15.2, "asymmetry": 0.0}, "Te4": {"Vzz_1e21_V_per_m2": -15.0, "asymmetry": 0.0}, "Se1": {"Vzz_1e21_V_per_m2": -11.0, "asymmetry": 0.0}, "Se2": {"Vzz_1e21_V_per_m2": -11.4, "asymmetry": 0.0}, "Se3": {"Vzz_1e21_V_per_m2": -10.3, "asymmetry": 0.0}, "Se4": {"Vzz_1e21_V_per_m2": -10.1, "asymmetry": 0.0}}}, "ground_state": {"method": "r²SCAN+rVV10", "program": "dft", "energy_above_hull_meV_per_atom": 61, "magnetic_order": "none"}, "notes_on_the_results": {"notes": ["By Löwdin's projections, Mo's d orbitals hold 5.19 electrons, and dxy + dx²−y² − (dxz + dyz)/2 − dz² is −0.03, with z along the axis of Vzz. These counts move charge from anions to cations, so they compare only between sites with like neighbours, and to about 0.03 electron. A positive imbalance makes Vzz more positive, but uneven p orbitals, which aren't counted, often outweigh it.", "The remaining notes are on the crystal's structure and ground state.", "In r²SCAN+rVV10, a gap as narrow as this crystal's is often half the real one, or less."]}, "run_times": {"this_property": ["r²SCAN+rVV10 single point with electric field gradients (12 atoms, 144 k-points): 45 s on 4 vCPUs (AMD EPYC).", "r²SCAN+rVV10 single point (12 atoms, 144 k-points): 49 s on 4 vCPUs (AMD EPYC).", "Together these used 6.3 vCPU-minutes."]}}